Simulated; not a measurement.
{"formula": "NiRhF4", "space_group": "P-1", "property": "dielectric response", "method": {"name": "r²SCAN+U (U = 2.4 eV on Ni) finite displacements for the vibrations and the Born charges, by forces and Berry phases, and HSE06 perturbation theory for the electronic permittivity, at 0 K, in its magnetic order", "program": "dft", "known_error": "In our tests of this method on magnetic insulators in which HSE06 gave a value, most of them with a U, the electronic permittivity was typically 5% from the measured one (12 crystals, whose mean errors reached 10%), and the static one typically 7% (15, many measured at room temperature, whose mean errors reached 21%)."}, "notes": ["Perturbation theory here doesn't take r²SCAN with spin, so the electronic permittivity is HSE06's, on the same structure.", "The indices and the reflectance, at normal incidence, hold well below the gap and above the vibrations, and the polarisability is by Clausius and Mossotti's relation. A single permittivity is a mean over directions, and the single index and the reflectance follow from the mean electronic permittivity. The principal indices are listed lowest first, and the birefringence is their spread.", "Tensors have x along a and y in the plane of a and b, and a Born tensor is that of the atom at its site's listed position, with a row for each direction of the field. An element's sites are numbered in the structure's order.", "The listed frequencies are harmonic, at Γ and transverse, with each degenerate set given once. Stability away from Γ wasn't calculated.", "The remaining notes are on the crystal's structure and ground state.", "In our tests on five chlorides and bromides, the gap in r²SCAN with a U was up to 1.5 eV too narrow. We have tested no fluoride, whose gap may be several eV too narrow.", "r²SCAN+U can choose the wrong magnetic order, or give one to a crystal that really has none."], "caution": "Some of these results are doubtful; see the notes after them.", "structure": {"cell": {"a": 4.379, "b": 5.163, "c": 6.696, "alpha": 75.42, "beta": 72.5, "gamma": 89.64}, "sites": [["Ni", "2i", 0.051, 0.3004, 0.3698], ["Rh", "2i", 0.3593, 0.1191, 0.865], ["F", "2i", 0.03, 0.8035, 0.8945], ["F", "2i", 0.1827, 0.376, 0.6098], ["F", "2i", 0.2941, 0.9647, 0.3862], ["F", "2i", 0.401, 0.5475, 0.1709]], "relaxed_in": "r²SCAN+U (U = 2.4 eV on Ni)", "starting_structure": "a calculated one from the Alexandria database"}, "values": {"static_permittivity": 6.28, "electronic_permittivity": 3.37, "ionic_permittivity": 2.91, "refractive_index": 1.84, "principal_refractive_indices": [1.711, 1.774, 2.01], "birefringence": 0.299, "reflectance_below_the_gap": 0.087, "electronic_polarisability_Å3_per_formula_unit": 7.34, "static_permittivity_tensor": [[6.57, -0.42, 1.02], [-0.42, 5.55, -0.58], [1.02, -0.58, 6.73]], "electronic_permittivity_tensor": [[3.5, -0.18, 0.4], [-0.18, 3.11, -0.32], [0.4, -0.32, 3.5]], "born_charges_e": [{"site": "Ni", "mean": 2.35, "tensor": [[1.96, -0.01, 0.02], [0.12, 2.57, -0.05], [-0.03, 0.05, 2.53]]}, {"site": "Rh", "mean": 2.3, "tensor": [[2.57, 0.1, -0.3], [0.15, 2.11, -0.12], [-0.3, -0.22, 2.21]]}, {"site": "F1", "mean": -1.12, "tensor": [[-1.49, -0.4, 0.53], [-0.32, -0.99, -0.48], [0.15, -0.39, -0.87]]}, {"site": "F2", "mean": -1.42, "tensor": [[-1.4, 0.6, -0.9], [0.44, -1.2, 0.35], [-0.83, 0.3, -1.67]]}, {"site": "F3", "mean": -1.09, "tensor": [[-0.8, 0.2, 0.43], [0.26, -0.97, -0.1], [0.67, -0.23, -1.51]]}, {"site": "F4", "mean": -1.02, "tensor": [[-0.85, -0.5, 0.21], [-0.66, -1.53, 0.4], [0.35, 0.51, -0.7]]}], "infrared_active_frequencies_cm-1": [131, 156, 172, 197, 236, 253, 275, 309, 362, 383, 394, 399, 434, 445, 593], "permittivity_that_each_adds": [0.06, 0.32, 0.12, 0.1, 0.08, 0.24, 0.04, 0.0, 0.02, 0.52, 0.3, 0.62, 0.03, 0.27, 0.18], "other_optical_frequencies_cm-1": [87, 137, 151, 200, 205, 228, 238, 276, 295, 310, 340, 362, 375, 400, 425, 475, 502, 601], "highest_polar_longitudinal_frequency_cm-1": 657}, "ground_state": {"method": "r²SCAN+U", "program": "dft", "energy_above_hull_meV_per_atom": 149, "magnetic_order": "antiferromagnetic", "kind_of_order_is_decided_in_this_method": false}, "notes_on_the_results": {"notes": ["Of the 2.91 that the ions add to the mean permittivity, 0.62 comes from the vibration at 399 cm⁻¹ (kinetic energy 77% F and 16% Ni), 0.52 from that at 383 cm⁻¹ (83% F and 13% Rh) and 0.32 from that at 156 cm⁻¹ (85% F). The polar vibrations' mean frequency, weighted by what each adds and taken over inverse squares, is 277 cm⁻¹. That leaves out those under 156 cm⁻¹, which together add only 0.06.", "The lowest optical vibration's kinetic energy is 96% F, and the highest one's 89% F.", "Where the gap without exact exchange is narrow or closed, as it is here, HSE06's electronic permittivity can be far off.", "Whether it has a gap depends on its magnetic state, since it is a metal in at least one other that was tried.", "The structure's symmetry forbids piezoelectricity.", "For comparison, the crystal was relaxed again and calculated wholly in PBEsol, with a U of 6.2 eV on Ni. Its volume there is 0.3% smaller. Its gap on the k-mesh is then 0.64 eV. That gives a mean electronic permittivity of 4.19 and a static one of 7.26, with the lowest vibration at 80 cm⁻¹. That relaxation, and any run in PBEsol with phonons or Berry phases, count in this record's times, but not in its values.", "The remaining notes are on the crystal's structure and ground state.", "The crystal's relaxation began in space group C2/c with 12 atoms in the primitive cell, and didn't keep that symmetry.", "Against the structure on which the magnetic orders were first compared, the lowest one's relaxation strains the crystal by up to 8.1% and shifts atoms by up to 0.37 Å."]}, "run_times": {"this_property": ["r²SCAN+U finite-difference Γ-point phonons with their ground state (24 atoms, 100 k-points, spin-polarised): 59 min on 16 vCPUs (Intel Xeon).", "r²SCAN+U single point with Berry-phase polarisation, 37 runs (24 atoms, 6×6×6 k-mesh, spin-polarised): 2.3 to 23 min each on 16 vCPUs (Intel Xeon), summing to 2.9 h.", "HSE06 single point (24 atoms, 36 k-points, spin-polarised): 4.2 min on 16 vCPUs (Intel Xeon).", "HSE06 DFPT permittivity and Born charges with their ground state (24 atoms, 36 k-points, further k-points of its own for the field's response, spin-polarised): 9.9 min on 32 vCPUs (Intel Xeon).", "PBEsol+U single point (24 atoms, 36 k-points, spin-polarised): 22 s on 4 vCPUs (Intel Xeon).", "PBEsol+U single point, 2 runs (24 atoms, spin-polarised): 40 s (150 k-points) and 57 s (192 k-points) on 16 vCPUs (Intel Xeon).", "PBEsol+U relaxation (24 atoms, 72 k-points, spin-polarised, 7 steps): 28 s on 16 vCPUs (Intel Xeon).", "PBEsol+U single point with band energies, 2 runs (24 atoms, 150 k-points, spin-polarised): 37 s (bands at 15 k-points) and 61 s (bands at 258 k-points) on 16 vCPUs (Intel Xeon).", "PBEsol+U DFPT Γ-point phonons, permittivity and Born charges with their ground state (24 atoms, 150 k-points, further k-points of its own for the field's response, spin-polarised): 14 min on 16 vCPUs (Intel Xeon).", "Together these used 73 vCPU-hours."]}}